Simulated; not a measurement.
{"material": "amorphous Si₀.₈Ti₀.₂O₂ on monolayer MoSe₂", "family": "amorphous insulators on monolayer channels", "design": {"channel": "MoSe2", "host": "Si", "guest": "Ti", "share": 0.2, "nitrogen": 0}, "what": "one periodic stack of amorphous Si₀.₈Ti₀.₂O₂ and monolayer MoSe₂, with two interfaces", "formula": "Mo12Ti9H8O94Se24Si36", "method": "A stack is periodic, with one perfect trigonal prismatic sheet of 12 formula units between the two faces of a film of the insulator. The film was melted and quenched alone by the learned potential PET-MAD, with every mass set to 25 u, and four hydrogens on each face, which extra anions balance (two H₂O in an oxide). Restraints kept it within 21 Å, the anions apart, and each hydrogen on an anion near its face. That potential, with D3's dispersion, laid the sheet on the film and set the stack's height. Then r²SCAN+rVV10 relaxed its atoms for up to about eight steps at Γ, and r²SCAN at one other k-point lined up the sheet and the film's middle by the potentials at their atoms. The insulator's edges are medians over 6 cells of the glass alone, which PET-MAD quenched and r²SCAN relaxed. They are from PBE0 with 1/ε∞ of exact exchange, in one snapshot of PET-MAD's zero-point and 300 K vibrations. The sheet is cut from the 2H crystal, as r²SCAN+rVV10 relaxes that. Its edges are the free sheet's in HSE06, each moved as spin–orbit coupling moves r²SCAN's. The code is our DFT code, but for the crystal, the spin–orbit shifts and the glass's ε∞, which are VASP's. VASP is version 6.6.1, in our patched build r9 for the channel, and its unpatched build for the permittivity. Stacks and cells of the glass are tested by their structures, with limits of our own, and those that fail are left out of the means. A stack fails if its film flew apart in the melt, if its film is polarised, if it holds a molecule of N₂, or if it partly crystallised. A cell of the glass fails for either of the last two reasons, and also counts as partly crystallised if neighbouring cations' bond-order vectors q₆ overlap by over 0.5 on average. One with a bond between two anions is also run in r²SCAN on 2×2×2 k-points, and fails unless it has a gap of at least 0.5 eV there. Any that fail several tests are counted under only one. The method's own check against measurements was made without these tests. A film counts as polarised if its ions' formal charges, such as −2 for O, add up to a dipole of over 15 e Å, or if its potential varies by over 1 eV with depth. That potential is r²SCAN's at the atoms, less the bulk glass's, averaged over each of six layers 3 Å deep, and without the part that the two surfaces share in the median of this design's films.", "check_against_measurements": {"summary": "This method failed its check, against 20 barriers for holes by photoemission on MoS₂ and WS₂ of one or more layers. A change of insulator was 1.31 eV off (root mean square), where 0.5 was allowed and predicting no change gives 1.28. The values were 1.0 eV off, and the worst, one each of TiO₂ and ZnO, 2.5 eV. Three changes of channel on silica were 0.95 eV off, against 0.57. Six conduction edges by internal photoemission were from 0.4 eV too low to 1.4 eV too high. These figures are from before hydrogen was tethered to the anions in the melt. The channel's gap, which the barrier for electrons subtracts, is unchecked, as are the density, the permittivity and the bonds.", "properties": {}}, "caveats": ["A stack has a gap if r²SCAN gives it over 0.3 eV at its one k-point. The others are averaged in, and the mean is unsound if they are the majority.", "By our own rule, a cell is partly crystallised if its cations' strongest Bragg peak is over half a perfect crystal's. Glassy ones have 0.15 to 0.4 of it, and some lie between.", "The hybrid's gaps of these glasses can miss those of real films by about 2 eV either way. Silica's is 9.9 eV against a measured 8.9 (Afanas'ev and Stesmans, 2000).", "The quick quench leaves defects in some films, such as molecules of water, or silicon with under four anions."], "caution": "Some of these results are doubtful; see the notes after them.", "this_stack": {"electron_barrier_ev": 1.629, "hole_barrier_ev": 4.328, "r2scan_gap_at_one_k_point_ev": 1.201}, "mean_of_all_stacks": {"electron_barrier_ev": 1.491, "hole_barrier_ev": 4.467, "percent_with_a_gap": 100.0}, "stacks_in_the_mean": "12 of 16", "partly_crystallised": false, "strongest_bragg_peak_of_the_cations": 0.191, "closest_pair_across_without_hydrogen": {"atoms": "Se–O", "angstrom": 2.96}, "hydrogens_on_no_anion": 0, "oxygens_with_two_or_more_hydrogens": 1, "silicons_with_under_four_anions": 0, "quench_ps": 13.8, "structure_from_learned_potential": {"lattice_angstrom": [[11.46, 0.0, 0.0], [-5.73, 9.924, 0.0], [0.0, 0.0, 27.284]], "sites_fractional": [["Mo", 0.1717, 0.675, 0.0627], ["Se", 0.8379, 0.3407, 0.0016], ["Se", 0.8383, 0.3417, 0.1229], ["Mo", 0.3383, 0.0093, 0.0634], ["Se", 0.0065, 0.6751, 0.0015], ["Se", 0.0044, 0.6747, 0.1229], ["Mo", 0.1713, 0.1745, 0.0624], ["Se", 0.8381, 0.8409, 0.0012], ["Se", 0.8381, 0.8409, 0.1225], ["Mo", 0.3381, 0.5076, 0.0628], ["Se", 0.0048, 0.1743, 0.0015], ["Se", 0.0038, 0.1742, 0.1222], ["Mo", 0.5056, 0.8418, 0.0633], ["Se", 0.1718, 0.5077, 0.0024], ["Se", 0.1705, 0.5074, 0.123], ["Mo", 0.5051, 0.3412, 0.0622], ["Se", 0.1724, 0.0086, 0.0018], ["Se", 0.17, 0.0081, 0.1232], ["Mo", 0.672, 0.6747, 0.0621], ["Se", 0.3382, 0.3415, 0.0017], ["Se", 0.3384, 0.3408, 0.1228], ["Mo", 0.838, 0.007, 0.0621], ["Se", 0.504, 0.675, 0.0021], ["Se", 0.5054, 0.6741, 0.1234], ["Mo", 0.6717, 0.1748, 0.0626], ["Se", 0.34, 0.8442, 0.0037], ["Se", 0.338, 0.8416, 0.1239], ["Mo", 0.8389, 0.508, 0.062], ["Se", 0.5043, 0.1738, 0.002], ["Se", 0.5058, 0.1761, 0.1233], ["Mo", 0.0047, 0.8413, 0.062], ["Se", 0.6723, 0.5083, 0.0016], ["Se", 0.6721, 0.5081, 0.1226], ["Mo", 0.0043, 0.341, 0.0622], ["Se", 0.6708, 0.0074, 0.0018], ["Se", 0.6732, 0.0089, 0.1235], ["O", 0.272, 0.8563, 0.5391], ["O", 0.1205, 0.8574, 0.8653], ["O", 0.8759, 0.5984, 0.5968], ["O", 0.487, 0.8556, 0.3567], ["Si", 0.2828, 0.8935, 0.7136], ["Si", 0.1751, 0.3174, 0.2577], ["Si", 0.5037, 0.1741, 0.2797], ["O", 0.8173, 0.1791, 0.4439], ["Ti", 0.3487, 0.6314, 0.7893], ["O", 0.1963, 0.6862, 0.8102], ["O", 0.1509, 0.9965, 0.2792], ["Si", 0.1359, 0.8214, 0.5085], ["Si", 0.6048, 0.3298, 0.6943], ["O", 0.7696, 0.5287, 0.3227], ["O", 0.147, 0.6007, 0.5893], ["O", 0.5265, 0.4625, 0.8113], ["Si", 0.907, 0.0851, 0.5629], ["O", 0.9422, 0.9674, 0.3252], ["O", 0.2003, 0.0821, 0.8189], ["Si", 0.049, 0.3919, 0.3286], ["O", 0.1454, 0.7453, 0.7228], ["Si", 0.5164, 0.7859, 0.4922], ["O", 0.1195, 0.4995, 0.755], ["O", 0.3174, 0.1903, 0.7363], ["O", 0.961, 0.8789, 0.7947], ["O", 0.4337, 0.1397, 0.5475], ["O", 0.4993, 0.9597, 0.6064], ["Si", 0.0662, 0.9368, 0.3295], ["O", 0.6995, 0.8174, 0.3585], ["O", 0.4585, 0.0392, 0.3114], ["Si", 0.4806, 0.9912, 0.3656], ["O", 0.3347, 0.5446, 0.8459], ["O", 0.3202, 0.9742, 0.7664], ["O", 0.2675, 0.5086, 0.4268], ["O", 0.5408, 0.2952, 0.3188], ["O", 0.9907, 0.992, 0.8806], ["O", 0.7456, 0.4098, 0.665], ["O", 0.959, 0.5696, 0.8737], ["O", 0.5183, 0.3459, 0.896], ["Si", 0.0677, 0.9526, 0.8396], ["Si", 0.0209, 0.3719, 0.7168], ["Si", 0.0899, 0.6281, 0.7632], ["O", 0.8995, 0.3843, 0.5944], ["O", 0.799, 0.6217, 0.5063], ["O", 0.5506, 0.7665, 0.4368], ["O", 0.1593, 0.0146, 0.3761], ["O", 0.7182, 0.4071, 0.8317], ["Ti", 0.1944, 0.6163, 0.5244], ["O", 0.8051, 0.6669, 0.841], ["Si", 0.2553, 0.0093, 0.4184], ["Ti", 0.775, 0.4988, 0.4603], ["O", 0.6771, 0.0562, 0.7789], ["O", 0.6122, 0.1054, 0.393], ["O", 0.7565, 0.9778, 0.5774], ["O", 0.3843, 0.1668, 0.2446], ["O", 0.162, 0.9218, 0.4635], ["Ti", 0.1328, 0.7079, 0.8707], ["O", 0.2572, 0.9899, 0.6758], ["O", 0.6259, 0.2036, 0.2424], ["O", 0.5871, 0.3592, 0.4889], ["Si", 0.3275, 0.113, 0.7845], ["O", 0.9667, 0.0339, 0.5192], ["O", 0.9909, 0.1277, 0.6132], ["Ti", 0.954, 0.1183, 0.4639], ["O", 0.4373, 0.5692, 0.752], ["Si", 0.0557, 0.4585, 0.6151], ["O", 0.2087, 0.4485, 0.337], ["O", 0.8478, 0.3994, 0.4851], ["Si", 0.2394, 0.1481, 0.2598], ["O", 0.8552, 0.9966, 0.2219], ["O", 0.8945, 0.9951, 0.4164], ["O", 0.3711, 0.3747, 0.3878], ["Si", 0.1149, 0.2462, 0.6437], ["O", 0.7661, 0.3257, 0.3622], ["O", 0.0213, 0.8174, 0.5441], ["O", 0.2548, 0.269, 0.2964], ["O", 0.4743, 0.2307, 0.6611], ["O", 0.4778, 0.8001, 0.8], ["Si", 0.7161, 0.1636, 0.7335], ["O", 0.0928, 0.6695, 0.4897], ["Si", 0.3176, 0.1532, 0.6784], ["Si", 0.8697, 0.7013, 0.5575], ["O", 0.4584, 0.6168, 0.3565], ["Si", 0.6308, 0.8961, 0.7765], ["O", 0.9566, 0.2941, 0.3715], ["Si", 0.8298, 0.966, 0.3615], ["O", 0.7106, 0.6696, 0.757], ["O", 0.6585, 0.3679, 0.5784], ["Si", 0.6796, 0.8132, 0.5805], ["O", 0.3648, 0.6781, 0.508], ["O", 0.2683, 0.4607, 0.2304], ["O", 0.582, 0.7809, 0.6268], ["O", 0.3575, 0.1599, 0.4378], ["O", 0.0265, 0.4686, 0.6728], ["O", 0.5315, 0.9313, 0.5007], ["O", 0.2314, 0.2068, 0.6483], ["O", 0.1402, 0.3782, 0.6129], ["O", 0.3453, 0.948, 0.3976], ["O", 0.7808, 0.0718, 0.3482], ["O", 0.1179, 0.2502, 0.4521], ["O", 0.727, 0.8605, 0.8112], ["O", 0.0374, 0.3115, 0.276], ["O", 0.2514, 0.6967, 0.9101], ["O", 0.4622, 0.2059, 0.8161], ["O", 0.6114, 0.7563, 0.5277], ["O", 0.6282, 0.4274, 0.405], ["O", 0.875, 0.2802, 0.7405], ["Si", 0.3263, 0.4848, 0.3759], ["O", 0.1538, 0.1887, 0.2203], ["Ti", 0.5599, 0.9068, 0.6644], ["O", 0.624, 0.854, 0.7205], ["O", 0.6849, 0.0868, 0.6814], ["Si", 0.8033, 0.2453, 0.4963], ["O", 0.9374, 0.5808, 0.7801], ["Si", 0.5574, 0.3536, 0.8386], ["Si", 0.5611, 0.5363, 0.7574], ["Ti", 0.9387, 0.6035, 0.3473], ["Si", 0.5481, 0.7663, 0.3777], ["O", 0.8994, 0.2025, 0.5275], ["O", 0.0794, 0.2756, 0.6993], ["Si", 0.7836, 0.1964, 0.3812], ["Si", 0.67, 0.3904, 0.3519], ["Si", 0.8512, 0.5547, 0.8316], ["Si", 0.7966, 0.44, 0.6088], ["Si", 0.2279, 0.4021, 0.4716], ["Si", 0.5773, 0.2659, 0.5349], ["O", 0.5673, 0.4371, 0.7177], ["O", 0.6296, 0.2422, 0.7359], ["O", 0.7903, 0.7653, 0.5851], ["Si", 0.7998, 0.7724, 0.8007], ["O", 0.8969, 0.5893, 0.4124], ["O", 0.1474, 0.4413, 0.5109], ["O", 0.0193, 0.7796, 0.3318], ["O", 0.0262, 0.5201, 0.3226], ["Ti", 0.4444, 0.338, 0.4404], ["O", 0.3612, 0.3933, 0.4859], ["O", 0.6586, 0.1827, 0.5226], ["O", 0.3975, 0.8605, 0.6971], ["Ti", 0.4526, 0.9844, 0.5486], ["H", 0.8493, 0.9605, 0.2542], ["H", 0.9506, 0.0592, 0.2183], ["H", 0.3612, 0.4869, 0.2256], ["H", 0.6864, 0.1721, 0.2517], ["H", 0.2952, 0.6457, 0.9013], ["H", 0.5826, 0.4114, 0.9185], ["H", 0.3871, 0.4992, 0.848], ["H", 0.0317, 0.0162, 0.9125]]}, "structure_after_r2scan": {"lattice_angstrom": [[11.46, 0.0, 0.0], [-5.73, 9.924, 0.0], [0.0, 0.0, 27.284]], "sites_fractional": [["Mo", 0.1729, 0.6957, 0.0629], ["Se", 0.8382, 0.3604, 0.0016], ["Se", 0.8387, 0.3622, 0.1238], ["Mo", 0.3391, 0.0293, 0.0636], ["Se", 0.0076, 0.6957, 0.0013], ["Se", 0.0052, 0.6947, 0.1234], ["Mo", 0.1715, 0.1949, 0.0631], ["Se", 0.8385, 0.8618, 0.0016], ["Se", 0.8384, 0.8604, 0.1235], ["Mo", 0.3387, 0.5279, 0.0631], ["Se", 0.0049, 0.1944, 0.002], ["Se", 0.0043, 0.1949, 0.1236], ["Mo", 0.5058, 0.8621, 0.0635], ["Se", 0.1715, 0.5272, 0.0026], ["Se", 0.1714, 0.5282, 0.1238], ["Mo", 0.5057, 0.361, 0.0625], ["Se", 0.1726, 0.0291, 0.0021], ["Se", 0.1705, 0.0274, 0.1238], ["Mo", 0.672, 0.6948, 0.0623], ["Se", 0.3381, 0.3613, 0.002], ["Se", 0.3397, 0.3611, 0.1235], ["Mo", 0.8383, 0.0276, 0.0629], ["Se", 0.5043, 0.6953, 0.002], ["Se", 0.506, 0.6945, 0.1239], ["Mo", 0.6721, 0.1948, 0.063], ["Se", 0.3406, 0.8648, 0.0033], ["Se", 0.3388, 0.862, 0.1245], ["Mo", 0.8397, 0.5281, 0.0621], ["Se", 0.5052, 0.1935, 0.0021], ["Se", 0.5063, 0.196, 0.1242], ["Mo", 0.0051, 0.8611, 0.0624], ["Se", 0.6724, 0.528, 0.0015], ["Se", 0.6729, 0.5283, 0.1231], ["Mo", 0.0045, 0.361, 0.0628], ["Se", 0.6717, 0.0279, 0.0022], ["Se", 0.6727, 0.0288, 0.1242], ["O", 0.2718, 0.8522, 0.5392], ["O", 0.1239, 0.8533, 0.8632], ["O", 0.8768, 0.5934, 0.5964], ["O", 0.485, 0.8478, 0.3558], ["Si", 0.286, 0.8896, 0.7144], ["Si", 0.1746, 0.3123, 0.2577], ["Si", 0.503, 0.1683, 0.2803], ["O", 0.8138, 0.1706, 0.4438], ["Ti", 0.3548, 0.6284, 0.792], ["O", 0.2003, 0.6787, 0.8109], ["O", 0.1512, 0.9922, 0.2787], ["Si", 0.1358, 0.8158, 0.5085], ["Si", 0.6057, 0.3251, 0.6938], ["O", 0.7665, 0.5216, 0.3226], ["O", 0.1503, 0.5964, 0.5889], ["O", 0.5318, 0.4583, 0.8104], ["Si", 0.9055, 0.0794, 0.5629], ["O", 0.9418, 0.9623, 0.3245], ["O", 0.2037, 0.0792, 0.8182], ["Si", 0.0457, 0.3838, 0.3283], ["O", 0.1497, 0.7412, 0.7241], ["Si", 0.5165, 0.7818, 0.4913], ["O", 0.119, 0.492, 0.7552], ["O", 0.323, 0.1875, 0.7364], ["O", 0.9654, 0.874, 0.7927], ["O", 0.4332, 0.1354, 0.5483], ["O", 0.5005, 0.9552, 0.6058], ["Si", 0.0656, 0.9315, 0.3285], ["O", 0.698, 0.8103, 0.3569], ["O", 0.4535, 0.0304, 0.3108], ["Si", 0.4774, 0.9828, 0.3646], ["O", 0.3452, 0.5439, 0.8481], ["O", 0.3255, 0.9714, 0.7669], ["O", 0.2665, 0.5021, 0.4273], ["O", 0.5378, 0.2865, 0.3206], ["O", 0.9899, 0.9853, 0.8781], ["O", 0.7473, 0.404, 0.6646], ["O", 0.9661, 0.5679, 0.8743], ["O", 0.5192, 0.3456, 0.8958], ["Si", 0.0705, 0.9486, 0.8382], ["Si", 0.0216, 0.3672, 0.7165], ["Si", 0.0937, 0.6227, 0.7642], ["O", 0.9021, 0.3799, 0.5942], ["O", 0.7978, 0.6155, 0.506], ["O", 0.5517, 0.7625, 0.436], ["O", 0.1577, 0.0077, 0.3757], ["O", 0.7231, 0.4044, 0.8329], ["Ti", 0.1942, 0.6087, 0.5238], ["O", 0.8098, 0.6644, 0.8411], ["Si", 0.254, 0.0016, 0.4177], ["Ti", 0.7747, 0.4936, 0.4593], ["O", 0.6791, 0.052, 0.778], ["O", 0.609, 0.0973, 0.3921], ["O", 0.7563, 0.9724, 0.579], ["O", 0.3852, 0.1635, 0.2451], ["O", 0.1613, 0.9153, 0.4632], ["Ti", 0.1393, 0.7071, 0.8718], ["O", 0.2583, 0.9848, 0.6766], ["O", 0.6322, 0.204, 0.2463], ["O", 0.5859, 0.353, 0.4887], ["Si", 0.3326, 0.1104, 0.7849], ["O", 0.9615, 0.0257, 0.5188], ["O", 0.9933, 0.1236, 0.6123], ["Ti", 0.9497, 0.1095, 0.4631], ["O", 0.4412, 0.5669, 0.7528], ["Si", 0.0587, 0.4542, 0.6148], ["O", 0.2053, 0.4418, 0.3378], ["O", 0.8464, 0.3928, 0.4845], ["Si", 0.2395, 0.1442, 0.2593], ["O", 0.8323, 0.0159, 0.2247], ["O", 0.89, 0.9861, 0.4159], ["O", 0.3686, 0.3675, 0.3882], ["Si", 0.1161, 0.2411, 0.6436], ["O", 0.7638, 0.3216, 0.3654], ["O", 0.0208, 0.8119, 0.5439], ["O", 0.2533, 0.2631, 0.2968], ["O", 0.4755, 0.226, 0.6603], ["O", 0.4827, 0.7979, 0.8008], ["Si", 0.7163, 0.1588, 0.7327], ["O", 0.0924, 0.6636, 0.49], ["Si", 0.3197, 0.1483, 0.6787], ["Si", 0.869, 0.6955, 0.557], ["O", 0.4564, 0.6094, 0.3568], ["Si", 0.6343, 0.8921, 0.7761], ["O", 0.9531, 0.2867, 0.3715], ["Si", 0.8281, 0.9593, 0.3603], ["O", 0.7147, 0.6646, 0.7565], ["O", 0.6608, 0.3628, 0.5779], ["Si", 0.6787, 0.8073, 0.5805], ["O", 0.3651, 0.6726, 0.507], ["O", 0.2642, 0.4581, 0.2321], ["O", 0.5794, 0.7727, 0.6264], ["O", 0.3583, 0.1522, 0.437], ["O", 0.0297, 0.4648, 0.6724], ["O", 0.5314, 0.9271, 0.5001], ["O", 0.2322, 0.2012, 0.6488], ["O", 0.143, 0.3737, 0.6129], ["O", 0.3424, 0.9383, 0.3972], ["O", 0.7784, 0.0649, 0.348], ["O", 0.1134, 0.2429, 0.4511], ["O", 0.7316, 0.8565, 0.8101], ["O", 0.0354, 0.3027, 0.2765], ["O", 0.2692, 0.7144, 0.9097], ["O", 0.4668, 0.2029, 0.8166], ["O", 0.6123, 0.7543, 0.5272], ["O", 0.6273, 0.4252, 0.4056], ["O", 0.8747, 0.2764, 0.7395], ["Si", 0.3238, 0.4778, 0.376], ["O", 0.1548, 0.1858, 0.22], ["Ti", 0.5619, 0.9018, 0.6642], ["O", 0.6263, 0.8494, 0.72], ["O", 0.6863, 0.0824, 0.6805], ["Si", 0.8015, 0.2388, 0.4958], ["O", 0.9416, 0.5775, 0.781], ["Si", 0.5619, 0.3511, 0.8391], ["Si", 0.5644, 0.5324, 0.757], ["Ti", 0.9362, 0.5971, 0.3465], ["Si", 0.5472, 0.7597, 0.3768], ["O", 0.8964, 0.1953, 0.5275], ["O", 0.0785, 0.2694, 0.6989], ["Si", 0.7807, 0.1893, 0.381], ["Si", 0.6677, 0.3847, 0.3527], ["Si", 0.8563, 0.5519, 0.8328], ["Si", 0.7986, 0.4351, 0.6084], ["Si", 0.2251, 0.3932, 0.4714], ["Si", 0.5765, 0.261, 0.5349], ["O", 0.5687, 0.4334, 0.7165], ["O", 0.6289, 0.2364, 0.7353], ["O", 0.7891, 0.7589, 0.5847], ["Si", 0.8044, 0.7681, 0.8], ["O", 0.8974, 0.5842, 0.4118], ["O", 0.1457, 0.433, 0.5112], ["O", 0.0173, 0.7737, 0.3307], ["O", 0.0219, 0.5114, 0.3219], ["Ti", 0.4424, 0.3305, 0.4405], ["O", 0.3571, 0.3828, 0.4863], ["O", 0.6566, 0.1765, 0.5223], ["O", 0.4008, 0.8578, 0.6971], ["Ti", 0.4526, 0.9803, 0.5483], ["H", 0.8229, 0.9467, 0.2471], ["H", 0.9285, 0.077, 0.2241], ["H", 0.3497, 0.479, 0.2184], ["H", 0.6727, 0.1479, 0.2466], ["H", 0.2987, 0.6487, 0.9116], ["H", 0.5797, 0.4128, 0.9187], ["H", 0.3915, 0.4925, 0.8511], ["H", 0.0252, 0.0097, 0.9108]]}, "definitions": "The barrier for holes is the channel's valence edge less the insulator's, and that for electrons is the insulator's conduction edge less the channel's. By our own rule, the glass's valence edge passes over one filled level for every 20 anions, which in oxides usually puts it 0.2 to 0.7 eV under the highest, and with nitrogen can put it further. Its conduction edge passes over up to as many empty levels that are spread over fewer than ten atoms.", "notes_on_the_results": {"caveats": ["The barriers rest on the dipoles of the film's faces, which the potential and the assumed amount of hydrogen set, and the standard errors leave that out. The potential feels no long-range field, and nothing keeps a film unpolarised. So a stack's barriers are for the film's middle, between faces whose own can differ by up to 1 eV in the stacks that count. An insulator that is grown on a sheet may meet it quite differently, and its screening of the sheet's gap isn't included."]}, "run_times": ["r²SCAN and HSE06 on the channel in our DFT code, 2 runs (3 to 12 atoms): 10 to 58 s each on 16 vCPUs (AMD EPYC).", "melt, quench and vibrations of the glass with PET-MAD, 6 runs (120 atoms): 1,881 to 2,859 s each on 4 vCPUs (AMD EPYC).", "r²SCAN relaxation of the glass in our DFT code, 6 runs (120 atoms): 203 to 392 s each on 16 vCPUs (AMD EPYC).", "levels of the glass in our DFT code, once with HSE06 and twice with dielectric-dependent PBE0, 6 runs (120 atoms): 291 to 526 s each on 16 vCPUs (AMD EPYC, Intel Xeon).", "melt and quench of the film with PET-MAD, 16 runs (147 atoms): 1,664 to 4,268 s each on 4 vCPUs (AMD EPYC).", "relaxation of the sheet on the film with PET-MAD and D3, 16 runs (183 atoms): 338 to 1,310 s each on 4 vCPUs (AMD EPYC).", "r²SCAN+rVV10 relaxation of the stack in our DFT code, 16 runs (183 atoms): 90 to 190 s each on 16 vCPUs (AMD EPYC, Intel Xeon)."]}